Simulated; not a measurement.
{"step": "SiH2Cl2* → SiH2Cl* + Cl*", "covered_by": "(Cp)*, 7 in the cell, or 3.9 a nm²", "abbreviations": {"Cp": "cyclopentadienyl, C5H5"}, "face": "C54-TiSi₂(111)", "about": "Part of a network of reactions for the thermal atomic layer deposition of TiSi2 on itself. The slab was cut from the crystal at rev-vdW-DF2's lattice (a = 4.805, b = 8.267, c = 8.541 Å), and is 6.9 Å thick, with its lowest 42% of atoms held and Si outermost. In rev-vdW-DF2 it had the lowest surface energy of 26 endings of 9 low-index faces that aren't polar, each in its smallest cell, at chemical potentials midway between those of the film's equilibria with its two neighbouring solids. In rev-vdW-DF2's tests of this slab with Cl, CO and an adatom, a finer k-mesh than the energies' moved an energy of adsorption by up to 0.01 eV (1.1%), a wider cell (where the site was the same) by 0.006 eV (0.5%), and more held layers by 0.04 eV (3.5%), where the percentages are of those energies' mean size. The film is taken to be this form of the crystal, though it may grow in another, or be amorphous.", "method": "Plane-wave PAW DFT in our DFT code. rev-vdW-DF2 made the structures and vibrations, from starts that learned potentials proposed, and r²SCAN+rVV10, optB88-vdW and RPBE are single points on those structures. optB88-vdW is close kin to rev-vdW-DF2, so their agreement shows little. RPBE has no dispersion, so it binds large fragments too weakly, to the slab and to each other. A star marks what is adsorbed. Energies are electronic, with no zero-point energy unless they say so. PET-MAD ran with D3 dispersion. The slab is Ti32Si64, with its lowest 40 atoms held, in a cell of 1.82 nm² by 25 Å, with a dipole correction. Its k-mesh is 2×2 shifted for structures and 2×2 shifted for energies, which are extrapolated from a Gaussian smearing of 0.2 eV. Each energy had a search for lower electronic states. rev-vdW-DF2's also tested for a magnet, and the other methods have spin only where it found one. In a bond or a structure the slab's atoms are marked (s) and the layer's (l), and z is from the slab's highest atom under the layer alone. Atoms count as bonded within 1.22 times the sum of their covalent radii plus 0.1 Å, and hollows of different stacking aren't told apart. Wavenumbers are with the slab held still, so by the reduced mass the stretch of a bond to one of its atoms is too low, by up to about half where that atom is much the lighter. The layer is held still too, so the stretch of a heavy atom's bond to one of its light atoms can be several times too low. The layer's copies are spectators, and whatever the equation names is added to them. Every structure has that same count, which stay whole on the slab but are arranged anew, and its energy is taken against the layer alone, as its own search arranged it, which needn't be the lowest way. What is added can squeeze the spectators into the rest of a small cell, which can cost more than on a wide face at this coverage. Only a metal atom that is added, bare or in a complex, may bond to spectators, and not if one of its ligands is their like. Any other bond to one counts as another species, and so as another step. Whether such a layer would form, or last at a process's temperature, isn't tested here. Each reactant and product is at its lowest found, in a cell of its own with the whole layer. But SiH2Cl2* was sought by landing the free molecule, so a lower form may lie behind a barrier. A path may pass through such a form, and the values still count from the given one.", "the_layer_alone_in_rev-vdW-DF2": {"copies_by_their_bonds": {"C to 1 Si": 6, "C to 1 Si and 1 Ti; H to 1 Ti": 1}}, "search": "The learned potential PET-MAD began 18 scans and 40 guesses with the bonds half made, tried tops in 96 further arrangements of the spectators, and refined the lowest. DFT tried 3 of its lowest paths, and a lower one may exist. Moves between sites, of the spectators too, are taken to be faster than the step.", "known_errors": ["Against 15 barriers of small molecules on Ru, Rh, Ir and NiAl, derived from measurements (three are those of functionals that match molecular beams, one of them RPBE), the mean absolute error was 0.41 eV (46% of the mean size) in rev-vdW-DF2, 0.50 (55%) in r²SCAN+rVV10, 0.35 (39%) in optB88-vdW and 0.16 (18%) in RPBE. On average rev-vdW-DF2 put the 7 from the gas 0.56 eV (77%) too low, the 5 splittings on the surface 0.29 eV (31%) too low and the 3 recombinations 0.28 eV (22%) too high. In rev-vdW-DF2, 29 differences between them of over 0.2 eV (0.87 on average) were 58% off, and 86% had the right sign. So rev-vdW-DF2 missed our pass mark (0.2 eV and 25%, with differences under 50% off and 85% right in sign). RPBE met it. Trends between faces are barely tested. No measured case had a halogen, a precursor or a large ligand, or was on Mo or a silicide.", "That check is of clean faces. Among spectators only two values were checked, water's binding among O on Ru and CO's barrier to burning among O on Rh (with 0.44 of a layer, against the measured 0.5), and the mean absolute error was 0.18 eV (20% of the mean size) in rev-vdW-DF2, 0.33 (37%) in r²SCAN+rVV10, 0.18 (21%) in optB88-vdW and 0.27 (30%) in RPBE. These are too few for a pass.", "A lower arrangement may exist. A fragment that is no step's reactant has seldom had such a start.", "Of 161 random states and tops on covered faces, a search twice as long from another seed found one lower by over 0.1 eV for 29 (18%), by 1.12 eV at most, and only a higher one for 25. It found one for 1 of the 2 that had none.", "In 14 random cases with no spin in the narrower cells, VASP's r²SCAN+rVV10 gave the saddles' heights over their two ends within 0.008 eV of this program's on average (1.0% of their mean size), and 0.04 eV at worst."], "outcome": "On the lowest proposed path DFT couldn't converge this step's saddle, so the barrier is only an estimate, which may be too high or too low. The top is no stationary point: DFT relaxed it with its reacting coordinates held where PET-MAD's path was highest, and with springs on any other bond within the adsorbate that was about to part. ", "reaction_energy_eV": {"covered": {"rev-vdW-DF2": -0.1, "r²SCAN+rVV10": -0.05, "optB88-vdW": 0.1, "RPBE": 1.06, "range": "1.16 eV, 354% of their mean size (0.20 eV without RPBE)", "signs": "differ"}, "clean": {"rev-vdW-DF2": -0.31, "r²SCAN+rVV10": -0.25, "optB88-vdW": -0.33, "RPBE": -0.28}}, "in_rev-vdW-DF2": {"apart": {"SiH2Cl2*": "it lies clear of the slab", "Cl*": "Cl to 1 Si and 2 Ti", "SiH2Cl*": "Si to 1 Si and 1 Ti; H to 1 Ti"}, "at_the_top": {"bonds_to_the_slab_Å": {"Cl1–Si(s)": [2.28], "Si2–Si(s)": [2.48, 2.64], "Si2–Ti(s)": [2.56], "H3–Ti(s)": [1.83]}, "own_bonds_Å": {"Cl1–Si2": 2.65, "Si2–H3": 1.77, "Si2–H4": 1.5, "Si2–Cl5": 2.1}, "bader_charge_e": -0.89, "bader_charges_e": {"Cl1": -0.67, "Si2": 1.57, "H3": -0.44, "H4": -0.63, "Cl5": -0.72}, "work_function_eV": {"the_layer_alone": 4.3, "with_it": 4.65}, "wavenumbers_cm-1": "47 97 109 126 136 176 237 258 367 476 681 784 801 1432 2065", "to_the_nearest_spectators_Å": ["Cl5–H(l) 2.69", "Cl1–H(l) 2.77", "Cl1–H(l) 2.80"]}}, "notes": ["SiH2Cl2* is bound differently on the clean face (Si to 2 Si and 1 Ti; H to 1 Si and 1 Ti), so the two faces' values are of unlike states.", "Some of the clean face's values are from a cell of another width.", "The clean face's top is no saddle.", "Past the top further bonds part, to give SiHCl* + Cl* + H*, so the path doesn't end at the equation's products.", "In RPBE the reactant lies above the free molecule at this structure, so barriers and rates from that state mean little there."], "doubts": ["Some of these results are doubtful; see the notes after them."], "notes_on_the_results": {"doubts": ["In rev-vdW-DF2 2 of 5 starts of SiH2Cl2* on the clean face didn't stay as they were. The lowest of those became SiHCl2* + H*, 0.19 eV below the given state, which may be short-lived.", "Cl*, with the layer, moves an atom of the slab by about 1.1 Å, so it doesn't simply lie on the face as that was cut."]}, "run_times": ["a search for a fragment's layers with the learned potential PET-MAD (216 atoms): 9,488 s on 16 vCPUs (AMD EPYC).", "anneals by molecular dynamics, and relaxations with a learned potential, and not DFT (166 atoms): 108 s on one shared H100.", "relaxations with a learned potential, and not DFT (166 atoms): 3 s on one shared H100.", "rev-vdW-DF2 relaxation of a slab in our DFT code, 4 runs (166 atoms): 396 to 634 s each on 16 vCPUs (AMD EPYC).", "rev-vdW-DF2 single point on a slab in our DFT code, with a search for lower electronic states, 3 runs (166 to 171 atoms): 70 to 288 s each on 16 vCPUs (AMD EPYC).", "a search for a fragment's poses with the learned potential PET-MAD (101 atoms): 494 s on 16 vCPUs (Intel Xeon).", "a search for a step's saddles with the learned potential PET-MAD, 2 runs (101 to 171 atoms): 1,120 to 4,875 s each on 16 vCPUs (Intel Xeon).", "a search for a fragment's poses among spectators with the learned potential PET-MAD (171 atoms): 1,004 s on 16 vCPUs (AMD EPYC).", "rev-vdW-DF2 search for a saddle and its ends in our DFT code, with the learned potential PET-MAD choosing the steps (171 atoms): 11,778 s on 16 vCPUs (Intel Xeon).", "r²SCAN+rVV10 single point on a slab in our DFT code, with a search for lower electronic states, 2 runs (166 to 171 atoms): 147 to 193 s each on 16 vCPUs (AMD EPYC, Intel Xeon).", "optB88-vdW single point on a slab in our DFT code, with a search for lower electronic states, 2 runs (166 to 171 atoms): 44 to 75 s each on 16 vCPUs (AMD EPYC, Intel Xeon).", "RPBE single point on a slab in our DFT code, with a search for lower electronic states, 2 runs (166 to 171 atoms): 31 to 40 s each on 16 vCPUs (AMD EPYC).", "rev-vdW-DF2 force constants of an adsorbate by finite differences in our DFT code (171 atoms): 1,101 s on 16 vCPUs (Intel Xeon)."]}